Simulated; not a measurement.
{"formula": "BaYAgS3", "space_group": "Cmcm", "property": "electric field gradients and quadrupole couplings", "method": {"name": "r²SCAN", "program": "dft", "known_error": "In our tests on 74 crystals, 83 quadrupole couplings of various elements lay typically 10% from the measured ones, and within 25% four times in five, though small ones can be far off."}, "notes": ["The gradients are for atoms at rest. Vzz is the tensor's principal value of largest size. A coupling is the size of eQVzz/h, for the isotope's tabulated quadrupole moment Q (Stone, IAEA, INDC(NDS)-0833, 2021). A site's number counts its element's sites in the structure's order.", "The remaining notes are on the crystal's structure and ground state.", "r²SCAN puts Cu's and Ag's filled d levels too high, so such a compound's gap is typically 0.6 to 1.1 eV too narrow, and can close."], "caution": "Some of these results are doubtful; see the notes after them.", "values": {"sites": {"Ag": {"Vzz_1e21_V_per_m2": -3.15, "asymmetry": 0.82}, "Ba": {"Vzz_1e21_V_per_m2": -1.05, "asymmetry": 0.55, "isotope": "137Ba", "quadrupole_coupling_size_MHz": 6.0, "highest_NQR_line_MHz": 3.15}, "Y": {"Vzz_1e21_V_per_m2": 2.89, "asymmetry": 0.28}, "S1": {"Vzz_1e21_V_per_m2": -3.67, "asymmetry": 0.42, "Vzz_axis": "along c", "isotope": "33S", "quadrupole_coupling_size_MHz": 6.16, "highest_NQR_line_MHz": 3.17}, "S2": {"Vzz_1e21_V_per_m2": 4.77, "asymmetry": 0.24, "Vzz_axis": "towards a neighbouring Ag", "isotope": "33S", "quadrupole_coupling_size_MHz": 8.0, "highest_NQR_line_MHz": 4.04}}}, "structure": {"cell": {"a": 4.131, "b": 13.728, "c": 10.35}, "sites": [["Ag", "4c", 0, 0.4682, 0.25], ["Ba", "4c", 0, 0.7462, 0.25], ["Y", "4a", 0, 0, 0], ["S", "4c", 0, 0.076, 0.25], ["S", "8f", 0, 0.3666, 0.05]], "relaxed_in": "r²SCAN", "starting_structure": "a calculated one from the Alexandria database"}, "ground_state": {"method": "r²SCAN", "program": "dft", "energy_above_hull_meV_per_atom": 0, "magnetic_order": "none"}, "notes_on_the_results": {"notes": ["By Löwdin's projections, S1's p orbital along the axis of Vzz holds 1.65 electrons, and the two across it 1.61 each on average; S2's p orbital along the axis of Vzz holds 1.58 electrons, and the two across it 1.64 each on average. These counts move charge from anions to cations, so they compare only between sites with like neighbours, and to about 0.03 electron. In our tests an imbalance of under 0.2 electron followed the gradient poorly.", "Where the asymmetry is near 1, Vzz's sign and axis say little."]}, "run_times": {"this_property": ["r²SCAN single point with electric field gradients (12 atoms, 144 k-points): 13 s on 4 vCPUs (AMD EPYC).", "r²SCAN single point (12 atoms, 144 k-points): 22 s on 4 vCPUs (AMD EPYC).", "Together these used 2.3 vCPU-minutes."]}}